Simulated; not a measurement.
{"formula": "Sc4AsSe2S", "space_group": "P2/m", "property": "electric field gradients and quadrupole couplings", "method": {"name": "r²SCAN", "program": "dft", "known_error": "In our tests on 74 crystals, 83 quadrupole couplings of various elements lay typically 10% from the measured ones, and within 25% four times in five, though small ones can be far off."}, "notes": ["The gradients are for atoms at rest. Vzz is the tensor's principal value of largest size. A coupling is the size of eQVzz/h, for the isotope's tabulated quadrupole moment Q (Stone, IAEA, INDC(NDS)-0833, 2021). A site's number counts its element's sites in the structure's order."], "caution": "Some of these results are doubtful; see the notes after them.", "values": {"sites": {"Sc1": {"Vzz_1e21_V_per_m2": -1.16, "asymmetry": 0.13, "isotope": "45Sc", "quadrupole_coupling_size_MHz": 6.17, "highest_NQR_line_MHz": 1.32}, "Sc2": {"Vzz_1e21_V_per_m2": 1.23, "asymmetry": 0.28, "isotope": "45Sc", "quadrupole_coupling_size_MHz": 6.53, "highest_NQR_line_MHz": 1.39}, "As": {"Vzz_1e21_V_per_m2": 0.36, "asymmetry": 0.15, "Vzz_axis": "at 41° to its shortest bond (to Sc)", "isotope": "75As", "quadrupole_coupling_size_MHz": 2.71, "highest_NQR_line_MHz": 1.36}, "Se1": {"Vzz_1e21_V_per_m2": 1.63, "asymmetry": 0.44}, "Se2": {"Vzz_1e21_V_per_m2": 1.97, "asymmetry": 0.95}, "S": {"Vzz_1e21_V_per_m2": -0.53, "asymmetry": 0.44, "isotope": "33S", "quadrupole_coupling_size_MHz": 0.89, "highest_NQR_line_MHz": 0.459}}}, "structure": {"cell": {"a": 6.593, "b": 3.812, "c": 6.668, "beta": 109.31}, "sites": [["Sc", "2m", 0.263, 0, 0.7734], ["Sc", "2n", 0.2481, 0.5, 0.2316], ["As", "1a", 0, 0, 0], ["Se", "1f", 0, 0.5, 0.5], ["Se", "1g", 0.5, 0, 0.5], ["S", "1e", 0.5, 0.5, 0]], "relaxed_in": "r²SCAN", "starting_structure": "a calculated one from the Alexandria database"}, "ground_state": {"method": "r²SCAN", "program": "dft", "energy_above_hull_meV_per_atom": 28, "magnetic_order": "none"}, "notes_on_the_results": {"notes": ["At As, a coarser mesh of k-points changes the gradient by 9%.", "By Löwdin's projections, As's p orbital along the axis of Vzz holds 1.39 electrons, and the two across it 1.39 each on average. These counts move charge from anions to cations, so they compare only between sites with like neighbours, and to about 0.03 electron. In our tests an imbalance of under 0.2 electron followed the gradient poorly.", "At Sc1, Sc2, Se1, Se2 and S, a coarser mesh of k-points may change the gradient by up to a quarter, or by 0.04 × 10²¹ V/m² where it is small.", "Where the asymmetry is near 1, Vzz's sign and axis say little."]}, "run_times": {"this_property": ["r²SCAN single point with electric field gradients, 2 runs (8 atoms): 20 s (1,170 k-points) and 31 s (2,376 k-points) on 16 vCPUs (AMD EPYC).", "r²SCAN single point (8 atoms, 560 k-points): 15 s on 16 vCPUs (AMD EPYC).", "Together these used 18 vCPU-minutes."]}}